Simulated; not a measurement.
{"fragment": "HfBr2", "formula": "HfBr2", "face": "HfSi(210)", "about": "Part of a network of reactions for the thermal atomic layer deposition of HfSi on itself. The slab was cut from the crystal at rev-vdW-DF2's lattice (a = 6.878, b = 3.778, c = 5.234 Å), and is 6.0 Å thick, with its lowest 42% of atoms held and Si outermost. In rev-vdW-DF2 it had the lowest surface energy of 39 endings of 9 low-index faces that aren't polar, each in its smallest cell, at chemical potentials midway between those of the film's equilibria with its two neighbouring solids. In rev-vdW-DF2's tests of this slab with Cl, CO and an adatom, a finer k-mesh than the energies' moved an energy of adsorption by up to 0.004 eV (0.2%), a wider cell (where the site was the same) by 0.009 eV (0.5%), and more held layers by 0.07 eV (4.1%), where the percentages are of those energies' mean size.", "method": "Plane-wave PAW DFT. rev-vdW-DF2 made the structures and vibrations, from starts that learned potentials proposed, and r²SCAN+rVV10, optB88-vdW and RPBE are single points on those structures. optB88-vdW is close kin to rev-vdW-DF2, so their agreement shows little, and RPBE has no dispersion, so it binds large fragments too weakly. A star marks what is adsorbed. Each fragment is alone in its cell on a clean face, where a film that grows is crowded and rough. Energies are electronic, with no zero-point energy unless they say so. The slab is Hf24Si24, with its lowest 20 atoms held, in a cell of 1.07 nm² by 22.5 Å, with a dipole correction. Its k-mesh is 2×2 shifted for structures and 3×3 for energies, which are extrapolated from a Gaussian smearing of 0.2 eV. Each energy had a search for lower electronic states. rev-vdW-DF2's also tested for a magnet, and the other methods have spin only where it found one. Free molecules and solids were relaxed in rev-vdW-DF2 too, in cells and meshes of their own, and each method has one cutoff for them and the slab. Atoms count as bonded within 1.22 times the sum of their covalent radii plus 0.1 Å, and hollows of different stacking aren't told apart. Wavenumbers are with the slab held still, so by the reduced mass the stretch of a bond to one of its atoms is too low, by up to about half where that atom is much the lighter.", "search": "The learned potential PET-MAD relaxed 112 starts, which were made by docking it at random sites. It then tried 64 changes to the lowest. Another learned potential relaxed 144 more starts. DFT relaxed 3 of the proposed structures.", "known_errors": ["Against 9 binding energies of H, O and small molecules on Ru, Rh and Ir, derived from measurements, the mean absolute error was 0.33 eV (29% of the mean size) in rev-vdW-DF2, 0.49 (43%) in r²SCAN+rVV10, 0.33 (29%) in optB88-vdW and 0.29 (25%) in RPBE. In rev-vdW-DF2, all of them were too strong. RPBE's error is mostly that of NH₃ and two alkanes, which it binds too weakly or not at all. In rev-vdW-DF2, 7 differences between them of over 0.2 eV (0.61 on average) were 25% off, and 100% had the right sign. So rev-vdW-DF2 missed our pass mark (0.2 eV and 25%, with differences under 50% off and 85% right in sign). Trends between faces are barely tested. No measured case had a halogen, a precursor or a large ligand, or was on Mo or a compound.", "In all 26 whole reactions that were checked against tabulated enthalpies (of metal halides, carbonyls and RuO₄), all four methods put the way from the gaseous precursor to the film too far uphill, by a mean 1.6 to 1.9 eV a molecule (47% to 57% of the mean size). Their spread doesn't show this error, and how it's shared among the steps is unknown.", "A random 75 early fragments were searched again, about three times as hard and from another seed. In rev-vdW-DF2 that found a state over 0.1 eV lower (3% of a mean formation energy) in 6 of them, by at most 0.8 eV. The larger ones among them had had about 50 to 65 starts on PET-MAD, where later ones have 112."], "formation_energy_eV": {"reaction": "Hf(solid) + 2 HBr(g) → HfBr2* + H2(g)", "rev-vdW-DF2": -4.19, "r²SCAN+rVV10": -4.44, "optB88-vdW": -4.31, "RPBE": -3.41, "range": "1.03 eV, 25% of their mean size (0.25 eV without RPBE)", "signs": "agree"}, "in_rev-vdW-DF2": {"bonded": "Hf to 3 Hf and 2 Si; Br to 1 Hf (×2)", "bonds_to_the_slab_Å": {"Hf1–Si(s)": [2.55, 2.78], "Hf1–Hf(s)": [3.06, 3.31, 3.32], "Br2–Hf(s)": [2.84], "Br3–Hf(s)": [2.9]}, "own_bonds_Å": {"Hf1–Br2": 2.59, "Hf1–Br3": 2.57}, "bader_charge_e": 0.03, "bader_charges_e": {"Hf1": 1.29, "Br2": -0.64, "Br3": -0.62}, "work_function_eV": {"clean": 4.4, "with_it": 4.29}, "d_band_centre_of_the_bonded_atoms_when_clean_eV": 1.4, "largest_move_of_a_slab_atom_Å": 0.34, "wavenumbers_cm-1": "47 52 56 71 83 94 129 193 214", "structure_Å": "Hf1 0.00 0.00 1.48; Br2 1.14 -2.09 2.49; Br3 -0.65 2.26 2.52; Si(s) -0.15 -0.37 -1.04; Hf(s) 2.22 0.89 -0.82; Hf(s) 1.59 -2.28 -0.31; Hf(s) -0.74 2.32 -0.37; Si(s) -2.39 0.09 0.07"}, "run_times": ["a search for a fragment's poses with the learned potential PET-MAD (51 atoms): 201 s on 16 vCPUs (AMD EPYC).", "relaxations with a learned potential, and not DFT (51 atoms): 30 s on one shared H100.", "rev-vdW-DF2 relaxation of a slab, 4 runs (48 to 51 atoms): 67 to 332 s each on 16 vCPUs (AMD EPYC, Intel Xeon).", "rev-vdW-DF2 single point on a slab, with a search for lower electronic states, 3 runs (48 to 51 atoms): 25 to 256 s each on 16 vCPUs (Intel Xeon).", "r²SCAN+rVV10 single point on a slab, with a search for lower electronic states, 2 runs (48 to 51 atoms): 90 to 170 s each on 16 vCPUs (AMD EPYC, Intel Xeon).", "optB88-vdW single point on a slab, with a search for lower electronic states, 2 runs (48 to 51 atoms): 32 to 50 s each on 16 vCPUs (AMD EPYC).", "RPBE single point on a slab, with a search for lower electronic states, 2 runs (48 to 51 atoms): 24 to 39 s each on 16 vCPUs (AMD EPYC).", "rev-vdW-DF2 force constants of an adsorbate by finite differences in the DFT code (51 atoms): 182 s on 16 vCPUs (Intel Xeon)."]}